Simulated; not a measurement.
{"formula": "MnIn(BF4)2", "space_group": "P-3m1", "property": "magnetic ground state among collinear orders", "method": {"name": "r²SCAN+U (U = 1.7 eV on Mn)", "program": "dft", "known_error": "On oxides and halides with a U in our tests, it told rightly whether a magnet has a net moment or is an antiferromagnet in 158 of 184, missed measured ordered moments by 0.3 μB on average, and gave an order to 10 of 11 that really have none. Its competing phases and elements may have used one too. Put on one zero, their energies agreed within 0.13 meV per atom in nine of ten, but about one magnetic run in fifty ended in another state."}, "notes": ["The moments are spins alone, and a site's is that within a sphere whose radius is about 0.4 of its atom's shortest bond.", "In our tests on five chlorides and bromides, the gap in r²SCAN with a U was up to 1.5 eV too narrow. We have tested no fluoride, whose gap may be several eV too narrow."], "caution": "Some of these results are doubtful; see the notes after them.", "values": {"magnetic_order": "antiferromagnetic", "kind_of_order_is_decided_in_this_method": true, "net_moment_μB_per_formula_unit": 0.0, "site_moments_μB": {"Mn": [4.21, -4.21], "In": [0.21, -0.21]}, "list_of_orders": [{"order": "the ground state's order (spins opposed in 2/3 of the Mn–Mn pairs at 5.95 Å and none at 6.27 Å)", "energy_meV_per_magnetic_atom": -2.4}, {"order": "parallel spins", "energy_meV_per_magnetic_atom": 0}, {"order": "spins opposed in 2/3 of the Mn–Mn pairs at 5.95 Å and all at 6.27 Å", "energy_meV_per_magnetic_atom": 71}, {"order": "spins opposed in 2/3 of the Mn–Mn pairs at 5.95 Å and half at 6.27 Å", "energy_meV_per_magnetic_atom": 73}]}, "structure": {"cell": {"a": 5.949, "c": 6.267}, "sites": [["Mn", "1a", 0, 0, 0], ["In", "1b", 0, 0, 0.5], ["B", "2d", "1/3", "2/3", 0.206], ["F", "2d", "1/3", "2/3", 0.426], ["F", "6i", 0.2053, 0.7947, 0.1276]], "relaxed_in": "r²SCAN+U (U = 1.7 eV on Mn)", "starting_structure": "a calculated one from the Alexandria database"}, "ground_state": {"method": "r²SCAN+U", "program": "dft", "energy_above_hull_meV_per_atom": 179}, "notes_on_the_results": {"notes": ["By their coarse meshes of k-points, the list's energies can be several meV off.", "Spins are opposed in 2/3 of the Mn–Mn pairs at 5.95 Å and in none at 6.27 Å. The spins form alternating (100) layers, 5.2 Å apart.", "This is the lowest state found from five collinear starts. The list's distances and energies, per Mn, are from rougher runs with fewer k-points, on the structure relaxed from parallel spins. With the full k-points, and relaxed only where that promised a gain, this state lies 2.8 meV per Mn below parallel spins. Relaxing this order promised next to no gain, so its structure is the one to which the parallel start relaxed. The list leaves out further states, from +74 up.", "The electrons with a U may settle in several states, and this is the lowest that a search found in this cell."]}}